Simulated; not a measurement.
{"formula": "AgMgGaSe3", "space_group": "Cm", "property": "point defect", "of": {"defect": "Ga on Mg's site"}, "method": {"name": "DD-RSH-CAM supercell at one k-point, with the atoms held where r²SCAN+rVV10 left them after a search in PBEsol, and corrected for its size", "program": "VASP 6.6.1, with our DFT code for the band gap and the permittivities, and pydefect 0.10.1 for the correction", "known_error": "This sort of defect wasn't checked systematically, but donors' levels deeper than 0.1 eV were 0.4 eV from measured ones on average, and anion vacancies' 0.2 eV."}, "notes": ["Charges from +1 to −1 were calculated, in a supercell of 48 atoms whose images lie 10.1 Å apart. There, at one mean-value k-point, away from Γ, VASP relaxed twelve defect structures with PBEsol, and then, with r²SCAN+rVV10, the best at each charge that the defect held. A relaxation stops, often at its first step in the second functional, once it is predicted to gain under 4 meV more in the first or 8 meV in the second, and that gain is counted. One that runs out of steps may have up to 50 meV left. The size correction (after Kumagai and Oba) uses a static permittivity of 8.3 to 9.9 by axis.", "VASP then ran DD-RSH-CAM on four of the defect's structures and on the perfect cell, with the atoms held. Those are the states that were stable in r²SCAN or might become so, and the hybrid hasn't tested any other charge. The valence-band top is the perfect cell's highest level, moved by r²SCAN's step from its k-point to the true top, and the gap of 1.9 eV is DD-RSH-CAM's by our DFT code. DD-RSH-CAM's share of exact exchange falls from 100% at short range to 16% at long range, which is the inverse of the crystal's electronic permittivity, and is half way between at 0.4 Å.", "Only the nearest neighbours are listed, so longer bonds may be left out.", "A shallow level's depth isn't the hybrid's own, since the model takes its mass and permittivity from the study in r²SCAN.", "The remaining notes are on the crystal's structure and ground state.", "r²SCAN+rVV10 puts Cu's and Ag's filled d levels too high, so such a compound's gap is typically 0.6 to 1.1 eV too narrow, and can close."], "structure": {"cell": {"a": 13.7, "b": 4.051, "c": 6.013, "beta": 115.65}, "sites": [["Ag", "2a", 0, 0, 0], ["Mg", "2a", 0.3271, 0, 0.3167], ["Ga", "2a", 0.6588, 0, 0.6695], ["Se", "2a", 0.1665, 0, 0.4377], ["Se", "2a", 0.4977, 0, 0.7179], ["Se", "2a", 0.8182, 0, 0.0538]], "relaxed_in": "r²SCAN+rVV10", "starting_structure": "a calculated one, made by putting other elements into a structure from the Materials Project or the Crystallography Open Database and relaxing it with the learned potential PET-OMat"}, "values": {"host_band_gap_eV": 1.86, "stable_charges": [1, 0], "transition_levels": [{"charges": "+1/0", "above_valence_band_eV": 1.83, "below_conduction_band_eV": 0.03, "kind": "shallow donor"}]}, "ground_state": {"method": "r²SCAN+rVV10", "program": "our DFT code", "energy_above_hull_meV_per_atom": 37, "magnetic_order": "none"}, "notes_on_the_results": {"notes": ["As the Fermi level rises through the gap, the defect's charge goes from +1 to 0. (+1/0) is shallow: no deeper state of its electron was found, and a hydrogen-like model with a calculated band mass of 0.16 free-electron masses binds it by roughly 0.028 eV. No negative state was found to be stable in the gap (though the crossing (+1/−1) lies only 0.31 eV inside the conduction band).", "Counting from the valence-band top, the study from r²SCAN+rVV10's energies, in HSE06's gap of 1.3 eV, has (+1/0) shallow, about 0.028 eV from the conduction-band bottom by a hydrogen-like model.", "At a charge of +1, it has 4 Se at 2.43 to 2.49 Å, where Mg had 4 Se at 2.53 to 2.60 Å."]}, "run_times": {"this_property": ["Our DFT code, r²SCAN DFPT permittivity and Born charges with their ground state (6 atoms, 144 k-points, further k-points of its own for the field's response): 74 s on 4 vCPUs (AMD EPYC).", "Our DFT code, RPA@r²SCAN dielectric matrix at one q-point with its ground state (6 atoms, 6 k-points, 627 empty bands, 150 eV screening cutoff): 20 s on 16 vCPUs (AMD EPYC).", "Our DFT code, DD-RSH-CAM single point (6 atoms, 135 k-points): 1.8 min on 16 vCPUs (Intel Xeon 6975P-C).", "Our DFT code, DD-RSH-CAM's screened stand-in single point with band energies (6 atoms, 135 k-points, bands at 1 k-point): 2.1 min on 16 vCPUs (AMD EPYC).", "Our DFT code, r²SCAN single point, 2 runs (6 atoms): 11 s (64 k-points) and 38 s (243 k-points) on 4 vCPUs (Intel Xeon).", "Our DFT code, r²SCAN single point with band energies, 3 runs (6 atoms): from 9 s (135 k-points, bands at 4 k-points) to 66 s (144 k-points, bands at 283 k-points) on 4 vCPUs, summing to 85 s.", "Our DFT code, HSE06 single point with band energies (6 atoms, 135 k-points, bands at 2 k-points): 62 s on 16 vCPUs (AMD EPYC).", "Our DFT code, r²SCAN DFPT Γ-point phonons, permittivity and Born charges with their ground state (6 atoms, 144 k-points, further k-points of its own for the field's response): 1.7 min on 4 vCPUs (AMD EPYC 9R45).", "pydefect, finite-size charge corrections, 20 runs: 2 to 3 s each on 4 vCPUs, summing to 47 s.", "Its runs, timed or not, include those on the perfect crystal, and the semilocal search for the defect's structures."]}}